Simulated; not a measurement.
{"material": "A free film of polar orthorhombic (Pca2₁) HfO2 with (001) faces, 6 layers of cations thick, in a 1×2 cell, at its crystal's own lattice, with 2 × (OH⁻ added on the polarisation's positive face and H⁺ added on its negative one) in the cell, doped with 1 × (1 Al for Hf and 1 F for O) in the cell", "series": ["A free film of polar orthorhombic (Pca2₁) HfO2 with (001) faces, 6 layers of cations thick, in a 1×2 cell, at its crystal's own lattice, with 2 × (OH⁻ added on the polarisation's positive face and H⁺ added on its negative one) in the cell, doped with 1 × (a dopant's neutral group) in the cell. What changes is the dopant.", "A free film of HfO2, 6 layers of cations thick, with 4 in each, at its crystal's own lattice, doped with 1 × (1 Al for Hf and 1 F for O) in the cell. What changes is the phase and its face.", "A free film of a compound in the phase polar orthorhombic (Pca2₁) with (001) faces, 6 layers of cations thick, in a 1×2 cell, at its crystal's own lattice, with 2 × (OH⁻ added on the polarisation's positive face and H⁺ added on its negative one) in the cell, doped with 1 × (1 Al for the host's cation and 1 F for O) in the cell. What changes is the compound."], "method": "Plane-wave PAW DFT in VASP 6.6.1, with static nuclei and a 600 eV cutoff, on a neutral periodic film of Hf23AlO49H4F with 14 Å of vacuum and a dipole correction. It was cut from the crystal's r²SCAN+rVV10 structure (indexed on a cell of 5.225, 5.015 and 5.038 Å at 90.0°, 90.0° and 90.0°), with a face of 5.015 × 10.449 Å at 90.0°. Energies are on a 2×1 k-mesh that is shifted off Γ. Levels are on a 2×1 one with Γ, which can miss a band's edge, and so are HSE06's energies, as differences from r²SCAN+rVV10's. One-shot HSE06 is HSE06's energy and levels on r²SCAN+rVV10's orbitals, without self-consistency. There is no vibrational energy, substrate or electrode. The cell has 24 cation sites, 4 in each layer, so the dopants aren't dilute. At each depth the learned potential PET-MAD, with an electrostatic term of ours, searched their sites and surroundings, from the undoped film's r²SCAN+rVV10 structure. The dopants stay in the named layers of cations, or for an anion beside them, and anything that only balances their charge may lie about a layer further. The middle is only 2 layers under a face's, so it isn't the bulk. It is both central layers, which dopants may share, so the sign of the vacuum's step there can depend on which the search took. The faces' water and hydroxyls start as in the undoped film. Their protons may move, and their O may be replaced or taken, but they weren't otherwise searched again. A vacancy is the undoped film's site that ends empty, so one at an adsorbed water's or hydroxyl's place means that this has filled the vacancy in the lattice. r²SCAN+rVV10 relaxed the lowest few, with every atom free and steps from PET-MAD, and the other functionals' values are single points on the lowest that keeps the phase, or failing that the lowest. For the solution energy the undoped film takes up 1 cation of corundum and 1 HF and gives off 1 cation of monoclinic HfO2 and 0.5 H2O, with molecules as free ones at 0 K. By our own mark, a doped film keeps its phase if the bonds of the half of its cations that lie furthest from the dopants are, as vectors, within 0.16 Å of the undoped film's on average.", "known_errors": ["r²SCAN+rVV10's segregation energies, against 4 estimated from annealed surfaces (Y in ZrO2 and Al2O3, Ca in MgO and Mg in Al2O3): 143% off on average (our mark is 50%), and 3 are too large in size; 4 of 4 have the right sign. This missed our marks. Their trends across dopants, and the solution energies, are unchecked.", "The crystals' ionisation energies in HSE06, one-shot or self-consistent, against 9 from photoemission on oxides and GaN: 7% off on average (our mark is 10%), and 3 are too large in size; the changes between them are 71% off (mark 50%), and 24 of 27 go the right way. This missed our marks.", "A search with twice the effort, from another seed, found a lower form, by over 0.05 eV a cell, in 3 of 35 of the dopants' depths that keep their phase. The largest gain was 1.05 eV a cell, or 70% of their mean solution energy.", "With hydrogen on the faces, the levels depend on which of several nearly tied arrangements is lowest. In 33 of our first 94 watered films with several forms, those within 0.1 eV of each other differed by over 0.5 eV in the vacuum's step, and by up to 1.9 eV, or 30% of an ionisation energy.", "In PBEsol, Quantum ESPRESSO's energies for each area differ from VASP's by 1.1% on average, in 82 of our bare films.", "On average over the 348 of our bare HfO2 films that had both, one-shot HSE06 differs from self-consistent HSE06 by 0.3% in the energy for each area, +0.05 eV (+0.6%) in the ionisation energy and +0.13 eV (+2.5%) in the gap.", "Another code, our DFT code, with its own PAW files, puts the polar, antipolar and tetragonal crystals' r²SCAN+rVV10 energies over the monoclinic's within 2.1 meV per cation of VASP's, and within 3.5%.", "A dopant's own empty level may be further off. One-shot gaps are wider than self-consistent ones by 10% in TiO2, 32% in CeO2, and within 5% of them in our other compounds that had both.", "A doped film often has several nearly tied forms, and which is lowest can change the vacuum's step by 1 eV, or as much as its whole size."], "doubts": ["Some of these results are doubtful; see the notes after them."], "thickness_at_the_crystal's_density_nm": 1.51, "the_polarisation's_positive_face": "bottom", "segregation_energy_eV_per_Al": {"about": "The film's energy with the dopants there, over that with them in its middle.", "in the top layer": {"r²SCAN+rVV10": -1.308, "r²SCAN": -1.168, "PBEsol": -1.119, "LDA": -1.198, "one-shot HSE06": -1.195, "methods_agree_on_the_sign": "yes"}, "in the bottom layer": {"r²SCAN+rVV10": -1.001, "r²SCAN": -0.859, "PBEsol": -0.744, "LDA": -0.847, "one-shot HSE06": -0.803, "methods_agree_on_the_sign": "yes"}}, "about_the_edges": "Against the vacuum beside each face. The film's own edges are its last filled and first empty levels, wherever in the film they lie.", "the_undoped_film's_own_edges_eV": {"r²SCAN+rVV10": {"top": {"ionisation_energy": 5.83, "electron_affinity": 1.64}, "bottom": {"ionisation_energy": 6.91, "electron_affinity": 2.72}, "gap": 4.19}, "one-shot HSE06": {"top": {"ionisation_energy": 6.58, "electron_affinity": 1.32}, "bottom": {"ionisation_energy": 7.66, "electron_affinity": 2.4}, "gap": 5.26}}, "about_the_sites": "Coordinations are Hoppe's effective ones, with their weighted bond lengths, and charges are Bader's.", "with_the_dopants": {"in the top layer": {"search": "PET-MAD relaxed 1031 starts, of which 0 left the phase, and r²SCAN+rVV10 relaxed 2. Of PET-MAD's starts, 2 came from the forms that like dopants or hosts take. The others ended +0.16 eV from this one.", "r²SCAN+rVV10_change_in_the_bonds_far_from_them_A": 0.01, "that_change_in_each_layer_from_the_top_A": [0.36, 0.17, 0.05, 0.02, 0.01, 0.0], "solution_energy_eV_per_Al": {"r²SCAN+rVV10": -1.66, "r²SCAN": -1.628, "PBEsol": -1.522, "LDA": -1.603, "one-shot HSE06": -1.551, "methods_agree_on_the_sign": "yes"}, "change_from_the_undoped_film_in_the_top's_vacuum_over_the_bottom's_eV": {"r²SCAN+rVV10": 1.07, "r²SCAN": 1.08, "PBEsol": 1.01, "LDA": 1.02}, "the_film's_own_edges_eV": {"r²SCAN+rVV10": {"top": {"ionisation_energy": 6.64, "electron_affinity": 2.36}, "bottom": {"ionisation_energy": 6.64, "electron_affinity": 2.37}, "gap": 4.28}, "one-shot HSE06": {"top": {"ionisation_energy": 7.43, "electron_affinity": 1.97}, "bottom": {"ionisation_energy": 7.44, "electron_affinity": 1.98}, "gap": 5.46}}, "r²SCAN+rVV10_sites": [{"what": "Al", "depth_under_the_top_layer_A": 0.28, "coordination": 4.8, "bond_A": 1.873, "bader_charge_e": 2.5}, {"what": "F", "depth_under_the_top_layer_A": -1.83, "distances_to_those_before_A": [3.67], "as": "1 F on 1 cation at 1.94 Å, -0.73 e"}]}, "in the middle": {"search": "PET-MAD relaxed 833 starts, of which 31 left the phase, and r²SCAN+rVV10 relaxed 4. Of PET-MAD's starts, 3 came from the forms that like dopants or hosts take. The others ended +0.36, +0.63 and +0.66 eV from this one.", "r²SCAN+rVV10_change_in_the_bonds_far_from_them_A": 0.13, "that_change_in_each_layer_from_the_top_A": [0.61, 0.55, 0.33, 0.06, 0.02, 0.01], "solution_energy_eV_per_Al": {"r²SCAN+rVV10": -0.352, "r²SCAN": -0.461, "PBEsol": -0.403, "LDA": -0.405, "one-shot HSE06": -0.356, "methods_agree_on_the_sign": "yes"}, "change_from_the_undoped_film_in_the_top's_vacuum_over_the_bottom's_eV": {"r²SCAN+rVV10": 1.65, "r²SCAN": 1.65, "PBEsol": 1.57, "LDA": 1.59}, "the_film's_own_edges_eV": {"r²SCAN+rVV10": {"top": {"ionisation_energy": 7.39, "electron_affinity": 2.97}, "bottom": {"ionisation_energy": 6.81, "electron_affinity": 2.39}, "gap": 4.42}, "one-shot HSE06": {"top": {"ionisation_energy": 8.17, "electron_affinity": 2.59}, "bottom": {"ionisation_energy": 7.59, "electron_affinity": 2.01}, "gap": 5.58}}, "r²SCAN+rVV10_sites": [{"what": "Al", "depth_under_the_top_layer_A": 5.52, "coordination": 4.8, "bond_A": 1.887, "bader_charge_e": 2.51}, {"what": "F", "depth_under_the_top_layer_A": 3.74, "distances_to_those_before_A": [3.87], "as": "1 F on 2 cations at 2.08 Å, -0.78 e"}]}, "in the bottom layer": {"search": "PET-MAD relaxed 876 starts, of which 0 left the phase, and r²SCAN+rVV10 relaxed 3. Of PET-MAD's starts, 1 came from the forms that like dopants or hosts take. The others ended +0.17 and +0.23 eV from this one.", "r²SCAN+rVV10_change_in_the_bonds_far_from_them_A": 0.0, "that_change_in_each_layer_from_the_top_A": [0.0, 0.0, 0.01, 0.02, 0.06, 0.15], "solution_energy_eV_per_Al": {"r²SCAN+rVV10": -1.353, "r²SCAN": -1.32, "PBEsol": -1.147, "LDA": -1.252, "one-shot HSE06": -1.159, "methods_agree_on_the_sign": "yes"}, "change_from_the_undoped_film_in_the_top's_vacuum_over_the_bottom's_eV": {"r²SCAN+rVV10": 0.1, "r²SCAN": 0.1, "PBEsol": 0.09, "LDA": 0.09}, "the_film's_own_edges_eV": {"r²SCAN+rVV10": {"top": {"ionisation_energy": 5.88, "electron_affinity": 1.64}, "bottom": {"ionisation_energy": 6.85, "electron_affinity": 2.62}, "gap": 4.24}, "one-shot HSE06": {"top": {"ionisation_energy": 6.64, "electron_affinity": 1.32}, "bottom": {"ionisation_energy": 7.61, "electron_affinity": 2.29}, "gap": 5.32}}, "r²SCAN+rVV10_sites": [{"what": "Al", "depth_under_the_top_layer_A": 12.09, "coordination": 4.9, "bond_A": 1.847, "bader_charge_e": 2.5}, {"what": "F", "depth_under_the_top_layer_A": 12.92, "distances_to_those_before_A": [1.86], "as": "1 F on 2 cations at 2.00 Å, -0.84 e"}]}}, "r²SCAN+rVV10_structure_with_the_dopants_in_the_top_layer": {"cell_A": [[5.015, 0.0, 0.0], [0.0, 10.449, 0.0], [0.0, 0.0, 30.4]], "fractional_positions": {"H": "0.4844 0.1247 0.7693; 0.4933 0.7435 0.7557; 0.6860 0.4526 0.2436; 0.3004 0.1807 0.2307", "F": "0.7837 0.9315 0.7545", "O": "0.4547 0.1229 0.7381; 0.5092 0.3990 0.7365; 0.4322 0.6913 0.7317; 0.9442 0.1754 0.6807; 0.0547 0.4267 0.6781; 0.0831 0.9170 0.6766; 0.9396 0.6775 0.6760; 0.5428 0.8627 0.6608; 0.4683 0.1190 0.6574; 0.4478 0.6161 0.6554; 0.5448 0.3696 0.6548; 0.9314 0.0598 0.5960; 0.0827 0.3095 0.5946; 0.0842 0.8102 0.5943; 0.9226 0.5618 0.5937; 0.5501 0.8788 0.5759; 0.4672 0.1286 0.5751; 0.5472 0.3779 0.5743; 0.4615 0.6282 0.5739; 0.0862 0.4346 0.5137; 0.9268 0.1825 0.5131; 0.0840 0.9331 0.5122; 0.9325 0.6827 0.5114; 0.4619 0.1144 0.4924; 0.5494 0.3655 0.4921; 0.5526 0.8661 0.4916; 0.4655 0.6175 0.4910; 0.0848 0.3097 0.4337; 0.9250 0.0581 0.4308; 0.0977 0.8062 0.4305; 0.9207 0.5579 0.4304; 0.5418 0.3782 0.4106; 0.4573 0.1250 0.4102; 0.4628 0.6275 0.4072; 0.5604 0.8767 0.4068; 0.8953 0.1981 0.3555; 0.0909 0.9342 0.3528; 0.0795 0.4396 0.3512; 0.9339 0.6853 0.3512; 0.4297 0.1245 0.3290; 0.5321 0.3667 0.3285; 0.5487 0.8724 0.3209; 0.4680 0.6189 0.3202; 0.8672 0.0543 0.2860; 0.0540 0.3040 0.2728; 0.1150 0.8197 0.2682; 0.9247 0.5688 0.2658; 0.5341 0.3934 0.2452; 0.4242 0.1201 0.2435", "Hf": "0.3035 0.2732 0.6983; 0.7461 0.0100 0.6970; 0.7032 0.5155 0.6966; 0.2752 0.9793 0.6173; 0.7414 0.7307 0.6169; 0.7422 0.2290 0.6159; 0.2625 0.4808 0.6142; 0.7380 0.0129 0.5334; 0.2767 0.2624 0.5331; 0.2757 0.7643 0.5328; 0.7338 0.5138 0.5327; 0.2681 0.4817 0.4519; 0.7352 0.2268 0.4510; 0.7457 0.7309 0.4500; 0.2731 0.9784 0.4500; 0.2593 0.2638 0.3715; 0.7193 0.5094 0.3686; 0.2972 0.7671 0.3667; 0.7353 0.0212 0.3655; 0.8027 0.7320 0.2926; 0.2317 0.9924 0.2890; 0.2334 0.4656 0.2878; 0.6989 0.2311 0.2861", "Al": "0.2565 0.7562 0.6850"}}, "notes_on_the_results": {"doubts": ["With the dopants in the middle, the bonds of a face's layer change by 0.61 Å, though the film passes our mark, so the values that count from it include that rearrangement."]}, "run_times": ["a crystal's r²SCAN+rVV10 relaxation in VASP, with steps from PET-MAD, 2 runs (10 to 12 atoms): 385 to 430 s each on 8 vCPUs (AMD EPYC).", "a search of the faces with the learned potential PET-MAD, 4 runs (36 to 78 atoms): 380 to 760 s each on 16 vCPUs (AMD EPYC, Intel Xeon).", "a film's r²SCAN+rVV10 relaxation in VASP, with steps from PET-MAD, 14 runs (78 atoms): 589 to 2,338 s each on 16 vCPUs (AMD EPYC, Intel Xeon).", "a search of the dopants' sites with the learned potential PET-MAD, 16 runs (78 atoms): 249 to 585 s each on 32 vCPUs (AMD EPYC, Intel Xeon).", "a search of the dopants' sites with the learned potential PET-MAD, 5 runs (78 atoms): 31 to 128 s each on 8 vCPUs (AMD EPYC, Intel Xeon).", "a film's single points in VASP, in r²SCAN+rVV10, r²SCAN, PBEsol and the LDA, with Bader's charges by critic2, 4 runs (78 atoms): 1,480 to 1,982 s each on 16 vCPUs (AMD EPYC, Intel Xeon).", "a film's one-shot HSE06 single point in VASP, after one in r²SCAN+rVV10, 4 runs (78 atoms): 570 to 798 s each on 32 vCPUs (AMD EPYC).", "a crystal's single points in VASP, in r²SCAN+rVV10, r²SCAN, PBEsol and the LDA, with Bader's charges by critic2, 2 runs (10 to 24 atoms): 283 to 327 s each on 8 vCPUs (AMD EPYC).", "a crystal's one-shot HSE06 single point in VASP, after one in r²SCAN+rVV10, 3 runs (10 to 24 atoms): 135 to 200 s each on 8 vCPUs (AMD EPYC).", "a crystal's r²SCAN+rVV10 relaxation in VASP, with steps from PET-MAD (12 atoms): 473 s on 16 vCPUs (AMD EPYC).", "a crystal's single points in VASP, in r²SCAN+rVV10, r²SCAN, PBEsol and the LDA, with Bader's charges by critic2 (12 atoms): 176 s on 16 vCPUs (AMD EPYC).", "a molecule's r²SCAN+rVV10 relaxation in VASP, and its single points in the other functionals, 2 runs (2 to 3 atoms): 457 to 496 s each on 16 vCPUs (AMD EPYC)."]}